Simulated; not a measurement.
{"material": "amorphous Al₇₇La₂₃ oxide", "nominal_atomic_percent": {"Al": 30.8, "La": 9.2, "O": 60.0}, "how_its_cells_were_made": "The learned potential PET-MAD-S 1.6 cooled 6 melts of about 100 atoms (starting temperature 3400 to 4200 K) at 74 to 92 K/ps, with its pressure corrected to DFT's, to 45% of their starting temperature, and then to 300 K in a few ps. VASP, in r²SCAN+rVV10 without spin, then relaxed each glass's atoms and volume at 0 K. Springs kept the hot anions from pairing. So fast a quench leaves more disorder than a real glass has, and the composition may really crystallise or unmix.", "cell": "Number 2 of 6. One cell's values scatter about the glass's.", "atoms_in_the_cell": {"Al": 31, "La": 9, "O": 60}, "structure": {"method": "A learned potential's quench, last relaxed in r²SCAN+rVV10 by our DFT code.", "cubic_cell_side_angstrom": 10.792, "positions_angstrom": {"Al": [[1.94, 1.05, 5.9], [7.33, 7.84, 7.4], [2.64, 1.52, 2.8], [2.53, 10.69, 0.23], [9.07, 1.84, 7.33], [6.13, 5.71, 0.02], [7.59, 7.39, 4.3], [4.91, 1.12, 4.87], [1.87, 5.63, 4.38], [1.31, 4.03, 2.2], [7.19, 10.21, 5.72], [10.29, 10.7, 6.12], [3.69, 4.24, 5.49], [4.27, 9.6, 6.65], [0.51, 6.23, 6.66], [4.47, 7.7, 8.91], [4.3, 7.32, 4.19], [8.43, 5.04, 6.07], [5.1, 1.14, 10.78], [0.65, 3.47, 6.86], [7.95, 0.41, 1.0], [3.15, 1.9, 8.61], [2.94, 5.07, 8.34], [6.16, 0.88, 7.84], [3.4, 3.86, 0.13], [6.66, 3.11, 5.52], [8.91, 10.4, 9.19], [9.45, 9.49, 3.06], [0.12, 8.63, 0.54], [5.85, 5.4, 7.59], [7.15, 8.28, 10.37]], "La": [[9.66, 5.9, 9.28], [2.53, 6.78, 0.91], [5.49, 3.39, 2.41], [5.47, 9.62, 2.39], [9.41, 2.06, 3.96], [10.75, 2.44, 10.54], [1.68, 9.21, 4.12], [1.18, 9.24, 8.46], [9.06, 5.61, 1.92]], "O": [[2.14, 0.76, 9.51], [3.16, 6.56, 9.23], [10.28, 2.89, 8.23], [8.38, 5.85, 4.47], [0.12, 9.07, 2.21], [6.13, 10.61, 4.41], [2.24, 2.3, 7.14], [6.87, 4.96, 1.49], [4.38, 5.2, 0.7], [3.66, 9.09, 8.21], [9.13, 0.78, 10.58], [1.73, 0.92, 4.17], [3.45, 8.05, 2.77], [4.26, 0.9, 3.18], [3.7, 0.39, 6.01], [8.72, 0.23, 2.56], [0.0, 7.43, 7.77], [8.39, 8.14, 2.95], [6.04, 1.68, 6.31], [0.12, 6.88, 0.41], [6.51, 1.38, 1.0], [0.01, 1.77, 5.97], [10.23, 4.88, 6.24], [4.13, 4.91, 7.07], [7.21, 9.63, 0.64], [2.74, 3.27, 2.8], [10.05, 10.79, 7.89], [1.73, 4.26, 0.5], [8.08, 6.24, 7.42], [8.56, 0.5, 5.93], [1.76, 0.88, 1.43], [3.18, 3.56, 9.21], [5.98, 10.04, 7.08], [10.18, 9.81, 4.61], [7.66, 8.48, 5.77], [3.83, 8.51, 5.38], [1.83, 9.05, 0.08], [8.35, 3.15, 6.26], [10.52, 3.34, 2.4], [7.24, 2.84, 3.86], [4.87, 1.3, 8.97], [7.85, 6.72, 10.7], [9.53, 4.29, 0.03], [7.79, 1.02, 8.42], [5.47, 7.61, 10.4], [4.75, 3.02, 4.83], [1.28, 6.98, 5.28], [5.65, 7.22, 7.64], [1.26, 10.24, 6.33], [4.14, 2.42, 0.63], [6.52, 4.77, 6.09], [6.04, 4.96, 9.24], [5.94, 7.49, 3.76], [1.24, 5.68, 2.78], [3.68, 5.68, 4.38], [10.02, 9.23, 10.01], [1.3, 5.02, 7.79], [4.26, 10.47, 0.45], [1.88, 4.16, 5.39], [7.74, 8.9, 8.79]]}}, "density": {"method": "The volume that VASP's r²SCAN+rVV10 gave after the learned potential's quench.", "known_error": "It was 4% from the measured density (root mean square) in 45 oxide glasses and dense films.", "g_per_cm3": 4.02}, "thermal_conductivity": {"method": "Calculated by the harmonic theory of Allen and Feldman, in r²SCAN+rVV10 without spin, by our plane-wave PAW DFT code. That relaxed the cell's atoms again at its volume, to 0.003 eV/Å, and found its force constants by perturbation theory, at 500 eV and Γ. They were interpolated to 4×4×4 wavevectors, with the long-ranged forces of the Born charges. A mode's diffusivity sums its couplings to the others by the heat flux, and we gave that sum's delta function a Gaussian's standard deviation of 1.3 meV, which is four spacings of the lower half of the modes. The modes have Bose–Einstein statistics, and the structure is frozen at every temperature. Anharmonicity, the long free paths of sound waves, any electrons' heat and a film's interfaces are left out.", "known_error": "It usually reads low, and it failed its check on films. For about 55 bulk oxide glasses at room temperature, it gave a median 0.8 of the measured value, and 0.65 to 1.1 for eight in ten. About a quarter of those were measured as diffusivities, which we multiplied by our own heat capacities. For 19 oxide and nitride films the median was 0.8 too, but that range was 0.5 to 1.6, and it predicted the changes between one laboratory's films no better than assuming none. In–Zn and In–Ga–Zn oxides read 0.45 to 0.75, and no oxide of Hf or Zr could be checked. Other temperatures are nearly unchecked, and the cold values can be much lower still, as Si₃N₄'s was at 100 K.", "at_300_k_w_per_m_k": 0.961, "along_x_y_and_z_at_300_k_w_per_m_k": [1.01, 0.925, 0.948], "by_temperature_w_per_m_k": {"100 K": 0.409, "150 K": 0.612, "200 K": 0.766, "250 K": 0.878, "300 K": 0.961, "400 K": 1.07, "500 K": 1.13, "600 K": 1.17}}, "dielectric_response": {"method": "Perturbation theory in r²SCAN+rVV10 by our DFT code, on a shifted 2×2×2 mesh, with the ions' part from the harmonic modes at Γ. One soft mode can dominate that part in a cell.", "known_error": "These weren't themselves checked against measurements. In 356 oxide cells both constants were a median 2% above those of a method in VASP, whose static constant erred by about 25% against measured oxides. That one was 1.6 to 1.8 times too high for five of nine films with much La or Zr, and only 0.4 to 0.6 of the four highest measured constants, those of Nb₂O₅, SrTa₂O₆, LaLuO₃ and a bismuth borate.", "electronic_dielectric_constant": 3.12, "static_dielectric_constant": 12.2, "mean_born_charges_e": {"Al": 2.7, "La": 3.96, "O": -1.99}}, "run_times": ["r²SCAN+rVV10 relaxation, perturbation theory with a field and Allen–Feldman sums in our DFT code (100 atoms): 382 s on 16 vCPUs (AMD EPYC)."]}